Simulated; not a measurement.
{"formula": "BaYAlSe4", "space_group": "P2_1/m", "property": "infrared spectrum", "method": {"name": "r²SCAN+rVV10, from the harmonic vibrations at Γ and the Born charges, with the response to a field in r²SCAN", "program": "dft", "known_error": "In our tests of r²SCAN on 200 measured infrared and Raman lines of 41 crystals, half of the frequencies were within 1.6% and nine in ten within 7%, soft ones worst, but no intensity was compared with a measurement."}, "notes": ["By symmetry, the optical modes are 13Ag + 8Bg, seen in Raman spectra alone; and 7Au + 11Bu, seen in infrared spectra alone.", "Only a few kinds of bond are examined in naming a mode's motion, so it may also stretch others.", "The lines are at their harmonic, transverse frequencies, and a negative one is imaginary. Stability away from Γ wasn't calculated. Intensities are areas, averaged over directions and for a mole of the formula as it's written. A relative one has the largest as 100, and is null where symmetry forbids the line. Brackets give the direction of the field that is absorbed. Only the main shares of the kinetic energy are given.", "The remaining notes are on the crystal's structure and ground state.", "The gap in r²SCAN+rVV10 is typically 20 to 30% too narrow, by our tests."], "caution": "Some of these results are doubtful; see the notes after them.", "structure": {"cell": {"a": 6.741, "b": 6.951, "c": 8.671, "beta": 107.77}, "sites": [["Ba", "2e", 0.2454, 0.25, 0.0595], ["Y", "2e", 0.2265, 0.25, 0.5544], ["Al", "2e", 0.7703, 0.25, 0.6762], ["Se", "2e", 0.5531, 0.25, 0.4098], ["Se", "2e", 0.5766, 0.25, 0.86], ["Se", "4f", 0.012, 0.508, 0.7207]], "relaxed_in": "r²SCAN+rVV10", "starting_structure": "a calculated one from the Alexandria database"}, "values": {"infrared_active_lines": 18, "strongest_line_cm-1": null, "as_calculated_for_the_unstable_structure": {"strongest_line_cm-1": 397, "its_intensity_km_per_mol": 285, "total_intensity_km_per_mol": 1891, "highest_polar_longitudinal_frequency_cm-1": 425, "lines": [{"frequency_cm-1": -54, "symmetry": "Au (∥ b)", "relative_intensity": 34, "raman_active": false, "kinetic_energy": "Se 80%, Y 17%"}, {"frequency_cm-1": 27, "symmetry": "Bg", "relative_intensity": null, "raman_active": true, "kinetic_energy": "Se 49%, Y 33%, Ba 19%"}, {"frequency_cm-1": 54, "symmetry": "Au (∥ b)", "relative_intensity": 7, "raman_active": false, "kinetic_energy": "Ba 70%, Se 16%"}, {"frequency_cm-1": 64, "symmetry": "Ag", "relative_intensity": null, "raman_active": true, "kinetic_energy": "Ba 75%, Se 20%"}, {"frequency_cm-1": 65, "symmetry": "Bg", "relative_intensity": null, "raman_active": true, "kinetic_energy": "Se 69%, Ba 27%"}, {"frequency_cm-1": 70, "symmetry": "Bu (⊥ b)", "relative_intensity": 10, "raman_active": false, "kinetic_energy": "Ba 70%, Se 16%"}, {"frequency_cm-1": 72, "symmetry": "Bg", "relative_intensity": null, "raman_active": true, "kinetic_energy": "Ba 50%, Se 39%"}, {"frequency_cm-1": 76, "symmetry": "Au (∥ b)", "relative_intensity": 3, "raman_active": false, "kinetic_energy": "Se 89%", "motion": "turns AlSe₄ groups"}, {"frequency_cm-1": 77, "symmetry": "Ag", "relative_intensity": null, "raman_active": true, "kinetic_energy": "Ba 60%, Se 25%"}, {"frequency_cm-1": 80, "symmetry": "Bg", "relative_intensity": null, "raman_active": true, "kinetic_energy": "Se 70%, Y 15%", "motion": "bends AlSe₄ groups"}, {"frequency_cm-1": 81, "symmetry": "Ag", "relative_intensity": null, "raman_active": true, "kinetic_energy": "Se 64%, Y 16%"}, {"frequency_cm-1": 91, "symmetry": "Ag", "relative_intensity": null, "raman_active": true, "kinetic_energy": "Se 58%, Y 26%"}, {"frequency_cm-1": 102, "symmetry": "Bu (⊥ b)", "relative_intensity": 27, "raman_active": false, "kinetic_energy": "Se 74%, Ba 25%", "motion": "turns AlSe₄ groups"}, {"frequency_cm-1": 102, "symmetry": "Au (∥ b)", "relative_intensity": 0, "raman_active": false, "kinetic_energy": "Se 89%", "motion": "bends AlSe₄ groups"}, {"frequency_cm-1": 103, "symmetry": "Bg", "relative_intensity": null, "raman_active": true, "kinetic_energy": "Se 88%", "motion": "turns AlSe₄ groups"}, {"frequency_cm-1": 105, "symmetry": "Au (∥ b)", "relative_intensity": 0, "raman_active": false, "kinetic_energy": "Se 87%", "motion": "bends AlSe₄ groups"}, {"frequency_cm-1": 114, "symmetry": "Bu (⊥ b)", "relative_intensity": 39, "raman_active": false, "kinetic_energy": "Se 59%, Ba 35%"}, {"frequency_cm-1": 119, "symmetry": "Ag", "relative_intensity": null, "raman_active": true, "kinetic_energy": "Se 66%, Y 31%"}, {"frequency_cm-1": 123, "symmetry": "Bg", "relative_intensity": null, "raman_active": true, "kinetic_energy": "Se 97%", "motion": "bends AlSe₄ groups"}, {"frequency_cm-1": 124, "symmetry": "Ag", "relative_intensity": null, "raman_active": true, "kinetic_energy": "Se 68%, Ba 15%", "motion": "shifts AlSe₄ groups"}, {"frequency_cm-1": 134, "symmetry": "Bu (⊥ b)", "relative_intensity": 55, "raman_active": false, "kinetic_energy": "Se 49%, Y 30%"}, {"frequency_cm-1": 135, "symmetry": "Ag", "relative_intensity": null, "raman_active": true, "kinetic_energy": "Se 57%, Y 28%", "motion": "stretches Y–Se"}, {"frequency_cm-1": 142, "symmetry": "Au (∥ b)", "relative_intensity": 67, "raman_active": false, "kinetic_energy": "Se 63%, Y 35%", "motion": "stretches Y–Se"}, {"frequency_cm-1": 143, "symmetry": "Bu (⊥ b)", "relative_intensity": 20, "raman_active": false, "kinetic_energy": "Se 73%, Y 19%", "motion": "bends AlSe₄ groups"}, {"frequency_cm-1": 148, "symmetry": "Bg", "relative_intensity": null, "raman_active": true, "kinetic_energy": "Se 68%, Y 32%", "motion": "stretches Y–Se"}, {"frequency_cm-1": 155, "symmetry": "Bu (⊥ b)", "relative_intensity": 46, "raman_active": false, "kinetic_energy": "Se 66%, Y 30%", "motion": "bends AlSe₄ groups"}, {"frequency_cm-1": 159, "symmetry": "Ag", "relative_intensity": null, "raman_active": true, "kinetic_energy": "Se 76%, Y 17%", "motion": "bends AlSe₄ groups"}, {"frequency_cm-1": 176, "symmetry": "Ag", "relative_intensity": null, "raman_active": true, "kinetic_energy": "Se 64%, Y 32%", "motion": "stretches Y–Se"}, {"frequency_cm-1": 181, "symmetry": "Bu (⊥ b)", "relative_intensity": 63, "raman_active": false, "kinetic_energy": "Se 68%, Y 25%", "motion": "bends AlSe₄ groups"}, {"frequency_cm-1": 184, "symmetry": "Ag", "relative_intensity": null, "raman_active": true, "kinetic_energy": "Se 73%, Y 23%", "motion": "bends AlSe₄ groups"}, {"frequency_cm-1": 193, "symmetry": "Bu (⊥ b)", "relative_intensity": 18, "raman_active": false, "kinetic_energy": "Se 52%, Y 43%", "motion": "stretches Y–Se"}, {"frequency_cm-1": 225, "symmetry": "Ag", "relative_intensity": null, "raman_active": true, "kinetic_energy": "Se 98%", "motion": "stretches Al–Se symmetrically"}, {"frequency_cm-1": 226, "symmetry": "Bu (⊥ b)", "relative_intensity": 8, "raman_active": false, "kinetic_energy": "Se 98%", "motion": "stretches Al–Se symmetrically"}, {"frequency_cm-1": 344, "symmetry": "Au (∥ b)", "relative_intensity": 78, "raman_active": false, "kinetic_energy": "Al 80%, Se 20%", "motion": "stretches Al–Se antisymmetrically"}, {"frequency_cm-1": 347, "symmetry": "Bg", "relative_intensity": null, "raman_active": true, "kinetic_energy": "Al 79%, Se 20%", "motion": "stretches Al–Se antisymmetrically"}, {"frequency_cm-1": 394, "symmetry": "Ag", "relative_intensity": null, "raman_active": true, "kinetic_energy": "Al 82%, Se 18%", "motion": "stretches Al–Se antisymmetrically"}, {"frequency_cm-1": 397, "symmetry": "Bu (⊥ b)", "relative_intensity": 100, "raman_active": false, "kinetic_energy": "Al 84%, Se 16%", "motion": "stretches Al–Se antisymmetrically"}, {"frequency_cm-1": 410, "symmetry": "Bu (⊥ b)", "relative_intensity": 86, "raman_active": false, "kinetic_energy": "Al 81%, Se 17%", "motion": "stretches Al–Se antisymmetrically"}, {"frequency_cm-1": 411, "symmetry": "Ag", "relative_intensity": null, "raman_active": true, "kinetic_energy": "Al 84%", "motion": "stretches Al–Se antisymmetrically"}]}}, "ground_state": {"method": "r²SCAN+rVV10", "program": "dft", "energy_above_hull_meV_per_atom": 64, "magnetic_order": "none"}, "notes_on_the_results": {"notes": ["The second strongest line, at 410 cm⁻¹, is 86% as strong as the strongest, so a small error could make them change places. No line or strength counts as a value, since the structure is unstable.", "The Born charges, as means over directions and each element's atoms, are 2.99 for Ba, 3.58 for Y, 2.17 for Al and −2.19 for Se. A line's dipole needn't follow from the mean Born charges, since their principal values run from 2.48 to 3.98 for Ba, from 1.81 to 2.65 for Al and from −2.93 to −1.63 for Se.", "An imaginary frequency means that in r²SCAN+rVV10 the crystal would distort along that vibration. Moving the atoms along the vibration at 54i cm⁻¹ would lower the space group to P2_1."]}, "run_times": {"this_property": ["r²SCAN+rVV10 finite-difference Γ-point phonons with their ground state (14 atoms, 40 k-points): 62 s on 16 vCPUs (AMD EPYC).", "r²SCAN DFPT permittivity and Born charges with their ground state (14 atoms, 40 k-points, further k-points of its own for the field's response): 45 s on 16 vCPUs (AMD EPYC).", "Together these used 29 vCPU-minutes."]}}